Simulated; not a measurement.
{"formula": "Ba2YTaO6", "space_group": "Fm-3m", "property": "relaxed structure and ground state", "method": {"name": "RPBE", "program": "dft", "in_general": "The crystal is relaxed with density functional theory in a plane-wave PAW code, using RPBE, a GGA functional, with spin. DFT starts from a learned potential's guess (PET-MAD or PET-OMat) where that lies near the starting structure, and from the starting structure too where the guess goes far. A few collinear magnetic orders are tried wherever a moment survives, and the relaxation keeps the starting symmetry unless such an order lowers it. All this is at 0 K, for perfectly ordered crystals, without zero-point energy, spin–orbit coupling, a Hubbard U or long-range dispersion forces."}, "structure": {"cell": {"a": 8.584}, "sites": [["Ba", "8c", 0.25, 0.25, 0.25], ["Y", "4a", 0, 0, 0], ["Ta", "4b", 0.5, 0.5, 0.5], ["O", "24e", 0.2644, 0, 0]], "relaxed_in": "RPBE", "starting_structure": "a calculated one from the Materials Project", "before_relaxation": {"space_group": "Fm-3m", "cell": {"a": 8.545}, "sites": [["Ba", "8c", 0.25, 0.25, 0.25], ["Y", "4a", 0, 0, 0], ["Ta", "4b", 0.5, 0.5, 0.5], ["O", "24e", 0.2644, 0, 0]]}}, "values": {"volume_Å3_per_atom": 15.82, "density_g_per_cm3": 6.72, "formation_energy_eV_per_atom": -2.994, "band_gap_eV": 3.46, "least_direct_gap_eV": 3.46, "magnetic_order": "none"}, "notes_on_the_results": {"notes": ["Relaxed Ba₂YTaO₆: space group Fm-3m, 10 atoms in the primitive cell, 15.82 Å³ per atom, 6.72 g/cm³", "Neighbours: Ba has 12 O at 3.04 Å [BaO₁₂ cuboctahedron]. Y has 6 O at 2.27 Å [YO₆ octahedron]. Ta has 6 O at 2.02 Å [TaO₆ octahedron]. O has 1 Ta at 2.02 Å, 1 Y at 2.27 Å and 4 Ba at 3.04 Å. The shortest Ba–Y distance is 3.72 Å and Ba–Ta 3.72 Å.", "Formation energy: −2.994 eV per atom, from bcc Ba (space group Im-3m), hcp Y (space group P6_3/mmc), bcc Ta (space group Im-3m) and O₂ molecules.", "Magnetism: no moments survive from a start with parallel spins.", "Band gap (RPBE): 3.46 eV, direct, at Γ."]}, "run_times": {"this_calculation": ["The learned potential PET-MAD, first guess at the structure, which DFT may not use (10 atoms): 11 s on 4 vCPUs (Intel Xeon).", "RPBE single point, 2 runs (10 atoms): 5 s (4×4×4 k-mesh, spin-polarised) and 5 s (6×6×6 k-mesh) on 4 vCPUs (Intel Xeon).", "RPBE relaxation (10 atoms, 4×4×4 k-mesh, 5 steps): 7 s on 4 vCPUs (Intel Xeon).", "RPBE single point with band energies, 2 runs (10 atoms, 4×4×4 k-mesh): 4 s (bands at 2 k-points) and 7 s (bands at 32 k-points) on 4 vCPUs (Intel Xeon).", "Together these used 2.6 vCPU-minutes."]}}